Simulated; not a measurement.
{"material": "Mo on GaN(10-10)", "family": "contacts to nitride semiconductors", "design": {"semiconductor": "GaN", "face": "(10-10)", "contact": "Mo"}, "name": "Mo on GaN(10-10)", "semiconductor": "GaN", "semiconductor_face": "(10-10)", "contact": "Mo", "contact_structure": "bcc", "contact_space_group": "Im-3m", "spin": "none, so any magnetic order is left out", "terminating_element": null, "segregated_element": null, "method": "Periodic cells of alternating semiconductor and contact, each with two interfaces and its own orientation of the contact, which takes the strain. The learned potential PET-MAD chose each cell's endings and arrangement. Our DFT code then relaxed all but the semiconductor's middle in r²SCAN (PAW, 480 eV). A barrier joins r²SCAN's Fermi level to the bulk's HSE06 band edges through the electrostatic potential in that middle, with spin–orbit coupling in the valence edge. It and the interface energy are means of the cell's two interfaces. The interface energy is against the bulk semiconductor and the strained contact, whose strain energy is the learned potential's, at the chemical potentials given, and against the pure element for any added atoms. A relaxation has settled once its forces are under 0.12 eV/Å and the next step promises under 0.03 eV, or once they are under 0.35 eV/Å and two steps have gained under 0.03 eV.", "check_against_measurements": {"summary": "This method failed its comparison with measurements on such contacts. Against published electron barriers of 13 contacts on GaN and AlN, it was 1.16 eV off (root mean square), though studies of n-type and p-type layers differ by more than that among themselves. Within one study, the difference between two contacts was 1.00 eV off, which is worse than the 0.42 eV of predicting none. AlGaN₂, BN, most compounds and interface energies are unchecked. That comparison came before the search was made to favour stoichiometric faces, and a rerun of most of its cases was still worse than predicting none. The calculated gaps of GaN and AlN are 3.15 and 5.61 eV, against a measured 3.43 (Liu et al., MRS Proceedings) and 6.02 (Physical Review B 82, 075208, 2010). So these values are this method's, and aren't known to be a real contact's.", "properties": {}}, "notes": ["every interface is clean and at 0 K; the search lets the outer 3 to 4 Å of each crystal mix, which for a reactive metal can take up most or all of the contact, as that may be only 11 Å thick", "the search is short and can miss the lowest arrangement, and the barriers have no image lowering or band bending", "the k-mesh is shifted to leave out the zone's centre, so states at a band's very edge aren't sampled; a negative barrier means that the Fermi level lies in the band, and its size is rough", "VASP supplied the band edges' small steps from the k-mesh to the true extrema, and the spin–orbit shift"], "caution": "Some of these results are doubtful; see the notes after them.", "electron_barrier_eV": 0.92, "hole_barrier_eV": 2.23, "hse06_band_gap_eV": 3.15, "interface_energy_J_per_m2": 2.04, "values_are": "means over the cells", "cells_without_a_result": 0, "barrier_standard_error_eV": 0.14, "barrier_standard_error_is": "from the 0.27 eV by which such a contact's cells usually scatter", "chemical_potentials_against_the_elements_eV": {"Ga": -0.65, "N": -0.65, "Mo": 0.0}, "cells": [{"contact_face": "(310)", "contact_strains_percent": [4.2, 1.2], "area_angstrom2": 66.2, "formula": "Ga63Mo51N64", "electron_barrier_eV": 0.74, "hole_barrier_eV": 2.41, "interface_energy_J_per_m2": 1.95, "k_mesh": [4, 4, 1], "largest_force_eV_per_angstrom": 0.067, "relaxation_settled": true, "thickest_mixed_layer_angstrom": 0.0, "contact_atoms": 51, "contact_atoms_over_3.6_angstrom_from_the_semiconductors": 26, "structure_from_the_learned_potential": {"lattice_angstrom": [[6.377, 0.0, 0.0], [0.0, 10.388, 0.0], [-2.45, -4.806, 34.583]], "species": ["Mo", "Mo", "Mo", "Mo", "Mo", "Mo", "Mo", "Mo", "Mo", "Mo", "Mo", "Mo", "Mo", "Mo", "Ga", "Ga", "N", "N", "N", "N", "Ga", "Ga", "N", "N", "Ga", "Ga", "Ga", "Ga", "N", "N", "Ga", "Ga", "N", "N", "N", "N", "Ga", "Ga", "Ga", "N", "Ga", "N", "Ga", "N", "Ga", "N", "Ga", "N", "Ga", "N", "Ga", "N", "Ga", "N", "Ga", "N", "Ga", "N", "Ga", "N", "Ga", "N", "Ga", "N", "Ga", "N", "Ga", "N", "Ga", "N", "Ga", "N", "Ga", "N", "Ga", "N", "Ga", "N", "Ga", "N", "Ga", "N", "Ga", "N", "Ga", "N", "Ga", "N", "Ga", "N", "Ga", "N", "Ga", "N", "Ga", "N", "Ga", "N", "Ga", "N", "Ga", "N", "Ga", "Ga", "Ga", "Ga", "N", "N", "N", "N", "N", "Ga", "N", "Ga", "Ga", "N", "Ga", "N", "Ga", "N", "Ga", "N", "Ga", "N", "Ga", "N", "N", "Ga", "Ga", "Ga", "N", "Ga", "N", "N", "N", "Ga", "N", "Mo", "N", "N", "Ga", "Ga", "Mo", "Mo", "Mo", "Mo", "Mo", "Mo", "Mo", "Mo", "Mo", "Mo", "Mo", "Mo", "Mo", "Mo", "Mo", "Mo", "Mo", "Mo", "Mo", "Mo", "Mo", "Mo", "Mo", "Mo", "Mo", "Mo", "Mo", "Mo", "Mo", "Mo", "Mo", "Mo", "Mo", "Mo", "Mo", "Mo"], "cartesian_positions_angstrom": [[1.589, 5.286, -12.797], [4.777, 5.287, -12.798], [6.373, 10.386, -12.708], [3.184, 10.387, -12.711], [6.373, 3.062, -11.834], [3.185, 3.061, -11.831], [4.779, 8.379, -11.752], [1.591, 8.379, -11.753], [6.371, 6.378, -10.931], [3.182, 6.378, -10.931], [4.784, 0.955, -10.668], [1.595, 0.955, -10.668], [4.779, 4.322, -10.07], [1.591, 4.322, -10.07], [6.376, 8.797, -9.537], [3.187, 8.797, -9.537], [6.373, 0.494, -9.213], [3.184, 0.494, -9.213], [3.184, 5.379, -9.211], [6.373, 5.379, -9.211], [6.376, 2.474, -9.043], [3.188, 2.474, -9.043], [6.376, 8.473, -7.509], [3.188, 8.472, -7.509], [-0.001, 10.405, -7.29], [3.188, 10.405, -7.29], [6.377, 5.148, -7.303], [3.188, 5.148, -7.303], [3.188, 3.171, -7.234], [6.377, 3.172, -7.234], [4.782, 7.805, -6.577], [1.594, 7.805, -6.577], [1.594, 5.842, -6.456], [4.782, 5.842, -6.456], [4.782, 0.628, -6.4], [1.594, 0.628, -6.4], [1.594, 2.562, -6.34], [4.782, 2.562, -6.34], [4.783, -0.036, -4.567], [4.782, 8.404, -4.668], [4.783, 5.22, -4.586], [4.782, 3.26, -4.562], [1.594, -0.036, -4.567], [1.594, 8.404, -4.668], [1.594, 5.22, -4.586], [1.594, 3.26, -4.562], [3.188, 7.792, -3.682], [3.188, 5.836, -3.682], [3.188, 2.599, -3.682], [3.188, 0.642, -3.682], [6.377, 7.792, -3.682], [6.377, 5.836, -3.682], [6.377, 2.599, -3.682], [6.377, 0.642, -3.682], [6.377, 0.002, -1.841], [6.377, 8.433, -1.841], [6.377, 5.196, -1.841], [6.377, 3.239, -1.841], [3.188, 0.002, -1.841], [3.188, 8.433, -1.841], [3.188, 5.196, -1.841], [3.188, 3.239, -1.841], [4.783, 7.792, -0.92], [4.783, 5.836, -0.92], [4.783, 2.599, -0.92], [4.783, 0.642, -0.92], [1.594, 7.792, -0.92], [1.594, 5.836, -0.92], [1.594, 2.599, -0.92], [1.594, 0.642, -0.92], [1.594, 0.002, 0.92], [1.594, 8.433, 0.92], [1.594, 5.196, 0.92], [1.594, 3.239, 0.92], [4.783, 0.002, 0.92], [4.783, 8.433, 0.92], [4.783, 5.196, 0.92], [4.783, 3.239, 0.92], [6.377, 7.792, 1.841], [6.377, 5.836, 1.841], [6.377, 2.599, 1.841], [6.377, 0.642, 1.841], [3.188, 7.792, 1.841], [3.188, 5.836, 1.841], [3.188, 2.599, 1.841], [3.188, 0.642, 1.841], [3.188, 0.002, 3.682], [3.188, 8.433, 3.682], [3.188, 5.196, 3.682], [3.188, 3.239, 3.682], [6.377, 0.002, 3.682], [6.377, 8.433, 3.682], [6.377, 5.196, 3.682], [6.377, 3.239, 3.682], [1.598, 7.795, 4.595], [1.588, 5.839, 4.6], [1.592, 2.598, 4.587], [1.6, 0.64, 4.613], [4.787, 7.796, 4.593], [4.779, 5.842, 4.591], [4.778, 2.593, 4.579], [4.787, 0.638, 4.611], [4.754, 5.195, 6.41], [1.56, 5.199, 6.426], [1.632, 10.39, 6.447], [4.817, 10.389, 6.447], [4.744, 3.238, 6.416], [1.56, 3.24, 6.435], [4.818, 8.436, 6.451], [1.627, 8.435, 6.455], [3.163, 5.849, 7.329], [6.33, 2.584, 7.31], [6.33, 5.84, 7.352], [3.156, 2.59, 7.324], [3.229, 7.802, 7.351], [0.042, 0.632, 7.38], [0.035, 7.794, 7.357], [3.232, 0.634, 7.397], [3.097, 5.184, 9.133], [6.226, 3.223, 9.139], [6.26, 5.161, 9.167], [3.097, 3.25, 9.166], [0.13, 10.408, 9.226], [0.106, 8.452, 9.236], [3.309, 10.41, 9.252], [3.303, 8.457, 9.24], [1.492, 5.85, 9.99], [1.474, 2.676, 10.046], [1.715, 7.762, 10.063], [4.657, 2.566, 10.085], [4.648, 5.807, 10.115], [4.899, 7.756, 10.123], [1.731, 0.739, 10.155], [4.94, 0.637, 10.168], [0.941, 3.672, 11.657], [4.18, 5.458, 11.984], [4.122, 2.78, 12.001], [1.109, 5.624, 12.027], [5.314, 7.886, 12.051], [2.108, 7.696, 12.059], [5.425, 0.404, 12.073], [2.038, 0.439, 12.078], [5.756, 3.482, 12.982], [3.742, 8.78, 13.005], [2.476, 3.559, 13.006], [0.602, 8.735, 13.013], [5.543, 6.648, 13.856], [3.899, 1.495, 13.894], [2.392, 6.632, 13.933], [0.687, 1.471, 14.06], [5.45, 9.816, 14.955], [2.284, 9.808, 14.966], [3.984, 4.619, 14.97], [0.775, 4.611, 14.987], [0.743, 7.681, 15.88], [2.345, 2.506, 15.898], [5.523, 2.516, 15.911], [3.94, 7.715, 15.918], [0.726, 0.4, 16.912], [3.912, 0.424, 16.879], [2.353, 5.629, 16.9], [5.544, 5.63, 16.882], [2.327, 8.713, 17.883], [5.509, 8.714, 17.882], [3.936, 3.547, 17.881], [0.75, 3.543, 17.887], [3.931, 6.649, 18.888], [0.742, 6.653, 18.876], [5.514, 1.461, 18.846], [2.325, 1.462, 18.843], [5.521, 4.585, 19.852], [2.333, 4.584, 19.858], [0.735, 9.766, 19.862], [3.923, 9.767, 19.849], [0.732, 2.539, 20.794], [3.921, 2.539, 20.795], [2.332, 7.674, 20.881], [5.521, 7.675, 20.881]]}, "structure_relaxed_in_r2scan": {"lattice_angstrom": [[6.377, 0.0, 0.0], [0.0, 10.388, 0.0], [-2.428, -4.934, 34.549]], "species": ["Mo", "Mo", "Mo", "Mo", "Mo", "Mo", "Mo", "Mo", "Mo", "Mo", "Mo", "Mo", "Mo", "Mo", "Ga", "Ga", "N", "N", "N", "N", "Ga", "Ga", "N", "N", "Ga", "Ga", "Ga", "Ga", "N", "N", "Ga", "Ga", "N", "N", "N", "N", "Ga", "Ga", "Ga", "N", "Ga", "N", "Ga", "N", "Ga", "N", "Ga", "N", "Ga", "N", "Ga", "N", "Ga", "N", "Ga", "N", "Ga", "N", "Ga", "N", "Ga", "N", "Ga", "N", "Ga", "N", "Ga", "N", "Ga", "N", "Ga", "N", "Ga", "N", "Ga", "N", "Ga", "N", "Ga", "N", "Ga", "N", "Ga", "N", "Ga", "N", "Ga", "N", "Ga", "N", "Ga", "N", "Ga", "N", "Ga", "N", "Ga", "N", "Ga", "N", "Ga", "N", "Ga", "Ga", "Ga", "Ga", "N", "N", "N", "N", "N", "Ga", "N", "Ga", "Ga", "N", "Ga", "N", "Ga", "N", "Ga", "N", "Ga", "N", "Ga", "N", "N", "Ga", "Ga", "Ga", "N", "Ga", "N", "N", "N", "Ga", "N", "Mo", "N", "N", "Ga", "Ga", "Mo", "Mo", "Mo", "Mo", "Mo", "Mo", "Mo", "Mo", "Mo", "Mo", "Mo", "Mo", "Mo", "Mo", "Mo", "Mo", "Mo", "Mo", "Mo", "Mo", "Mo", "Mo", "Mo", "Mo", "Mo", "Mo", "Mo", "Mo", "Mo", "Mo", "Mo", "Mo", "Mo", "Mo", "Mo", "Mo"], "cartesian_positions_angstrom": [[1.593, 5.207, -12.795], [4.779, 5.209, -12.796], [6.374, 10.348, -12.699], [3.188, 10.345, -12.718], [6.371, 3.076, -11.771], [3.183, 3.073, -11.762], [4.779, 8.32, -11.769], [1.595, 8.317, -11.771], [6.368, 6.29, -10.963], [3.187, 6.282, -10.957], [4.786, 0.924, -10.717], [1.593, 0.934, -10.717], [4.78, 4.358, -9.912], [1.592, 4.354, -9.909], [6.379, 8.8, -9.608], [3.187, 8.803, -9.607], [6.375, 0.479, -9.212], [3.186, 0.475, -9.211], [3.184, 5.449, -9.156], [6.378, 5.458, -9.164], [6.373, 2.424, -9.068], [3.191, 2.422, -9.066], [6.376, 8.468, -7.514], [3.188, 8.468, -7.513], [-0.0, 10.387, -7.304], [3.188, 10.386, -7.303], [6.377, 5.158, -7.269], [3.188, 5.155, -7.265], [3.189, 3.179, -7.239], [6.378, 3.181, -7.242], [4.782, 7.813, -6.594], [1.594, 7.813, -6.594], [1.593, 5.847, -6.428], [4.783, 5.847, -6.429], [4.783, 0.632, -6.407], [1.594, 0.632, -6.407], [1.594, 2.562, -6.351], [4.784, 2.562, -6.352], [4.783, -0.036, -4.581], [4.783, 8.406, -4.657], [4.783, 5.218, -4.583], [4.783, 3.258, -4.558], [1.594, -0.036, -4.581], [1.594, 8.406, -4.657], [1.594, 5.217, -4.583], [1.594, 3.258, -4.558], [3.188, 7.792, -3.682], [3.188, 5.836, -3.682], [3.188, 2.599, -3.682], [3.188, 0.642, -3.682], [6.377, 7.792, -3.682], [6.377, 5.836, -3.682], [6.377, 2.599, -3.682], [6.377, 0.642, -3.682], [6.377, 0.002, -1.841], [6.377, 8.433, -1.841], [6.377, 5.196, -1.841], [6.377, 3.239, -1.841], [3.188, 0.002, -1.841], [3.188, 8.433, -1.841], [3.188, 5.196, -1.841], [3.188, 3.239, -1.841], [4.783, 7.792, -0.92], [4.783, 5.836, -0.92], [4.783, 2.599, -0.92], [4.783, 0.642, -0.92], [1.594, 7.792, -0.92], [1.594, 5.836, -0.92], [1.594, 2.599, -0.92], [1.594, 0.642, -0.92], [1.594, 0.002, 0.92], [1.594, 8.433, 0.92], [1.594, 5.196, 0.92], [1.594, 3.239, 0.92], [4.783, 0.002, 0.92], [4.783, 8.433, 0.92], [4.783, 5.196, 0.92], [4.783, 3.239, 0.92], [6.377, 7.792, 1.841], [6.377, 5.836, 1.841], [6.377, 2.599, 1.841], [6.377, 0.642, 1.841], [3.188, 7.792, 1.841], [3.188, 5.836, 1.841], [3.188, 2.599, 1.841], [3.188, 0.642, 1.841], [3.188, 0.002, 3.682], [3.188, 8.433, 3.682], [3.188, 5.196, 3.682], [3.188, 3.239, 3.682], [6.377, 0.002, 3.682], [6.377, 8.433, 3.682], [6.377, 5.196, 3.682], [6.377, 3.239, 3.682], [1.598, 7.796, 4.605], [1.588, 5.841, 4.591], [1.59, 2.595, 4.588], [1.6, 0.639, 4.608], [4.787, 7.796, 4.604], [4.779, 5.842, 4.588], [4.778, 2.593, 4.585], [4.788, 0.637, 4.607], [4.755, 5.198, 6.422], [1.562, 5.202, 6.428], [1.628, 10.39, 6.458], [4.815, 10.388, 6.458], [4.746, 3.24, 6.408], [1.558, 3.243, 6.415], [4.816, 8.435, 6.451], [1.627, 8.437, 6.452], [3.159, 5.852, 7.326], [6.336, 2.584, 7.31], [6.338, 5.845, 7.344], [3.15, 2.585, 7.314], [3.226, 7.804, 7.37], [0.039, 0.632, 7.382], [0.036, 7.799, 7.372], [3.23, 0.633, 7.388], [3.092, 5.18, 9.147], [6.247, 3.233, 9.119], [6.269, 5.168, 9.176], [3.078, 3.242, 9.124], [0.113, 10.408, 9.259], [0.109, 8.448, 9.231], [3.299, 10.415, 9.27], [3.299, 8.458, 9.24], [1.49, 5.829, 10.028], [1.474, 2.643, 10.042], [1.718, 7.742, 10.088], [4.663, 2.594, 10.046], [4.653, 5.826, 10.082], [4.898, 7.747, 10.125], [1.719, 0.71, 10.163], [4.92, 0.665, 10.185], [0.979, 3.579, 11.687], [4.255, 5.345, 11.971], [4.199, 3.314, 11.793], [1.102, 5.551, 12.104], [5.345, 7.929, 12.026], [2.134, 7.639, 12.066], [5.403, 0.449, 12.15], [2.136, 0.445, 12.133], [5.79, 3.375, 12.99], [3.766, 8.693, 13.015], [2.513, 3.392, 12.998], [0.633, 8.626, 12.982], [5.565, 6.582, 13.853], [3.849, 1.276, 14.088], [2.448, 6.563, 13.959], [0.68, 1.33, 14.078], [5.473, 9.688, 14.995], [2.288, 9.694, 15.004], [4.005, 4.509, 14.946], [0.813, 4.488, 14.992], [0.757, 7.595, 15.898], [2.364, 2.419, 15.952], [5.534, 2.422, 15.944], [3.958, 7.632, 15.954], [0.739, 0.321, 16.948], [3.924, 0.325, 16.948], [2.376, 5.539, 16.894], [5.567, 5.552, 16.869], [2.345, 8.601, 17.89], [5.526, 8.603, 17.887], [3.952, 3.452, 17.872], [0.762, 3.443, 17.889], [3.955, 6.518, 18.907], [0.764, 6.524, 18.879], [5.532, 1.34, 18.85], [2.347, 1.334, 18.856], [5.545, 4.456, 19.811], [2.36, 4.453, 19.821], [0.755, 9.625, 19.858], [3.942, 9.619, 19.85], [0.758, 2.38, 20.768], [3.949, 2.383, 20.763], [2.353, 7.534, 20.849], [5.542, 7.532, 20.846]]}}, {"contact_face": "(211)", "contact_strains_percent": [4.2, -1.9], "area_angstrom2": 49.7, "formula": "Ga45Mo40N48", "electron_barrier_eV": 0.83, "hole_barrier_eV": 2.32, "interface_energy_J_per_m2": 2.06, "rough_electron_barriers_at_the_semiconductors_upper_and_lower_faces_from_the_field_in_its_middle_eV": [0.64, 1.02], "k_mesh": [6, 4, 1], "largest_force_eV_per_angstrom": 0.072, "relaxation_settled": true, "thickest_mixed_layer_angstrom": 0.9, "contact_atoms": 40, "contact_atoms_over_3.6_angstrom_from_the_semiconductors": 20, "structure_from_the_learned_potential": {"lattice_angstrom": [[0.0, 5.194, 0.0], [-9.565, 0.0, 0.0], [-0.366, -0.725, 34.177]], "species": ["Mo", "Mo", "Mo", "Mo", "Mo", "Mo", "Mo", "Mo", "N", "Mo", "Mo", "Mo", "Mo", "N", "N", "Ga", "Ga", "N", "Ga", "Ga", "Ga", "N", "N", "Ga", "N", "N", "Ga", "N", "Ga", "N", "Ga", "Ga", "N", "Ga", "N", "N", "N", "N", "Ga", "Ga", "Ga", "Ga", "N", "Ga", "N", "Ga", "N", "Ga", "N", "Ga", "N", "Ga", "N", "Ga", "N", "Ga", "N", "Ga", "N", "Ga", "N", "Ga", "N", "Ga", "N", "Ga", "N", "Ga", "N", "Ga", "N", "Ga", "N", "Ga", "N", "Ga", "N", "Ga", "N", "Ga", "N", "Ga", "N", "Ga", "N", "Ga", "N", "Ga", "N", "Ga", "N", "Ga", "Ga", "N", "N", "N", "Ga", "Ga", "N", "Ga", "N", "Ga", "N", "N", "N", "Mo", "Mo", "Mo", "Mo", "Mo", "Mo", "Mo", "Mo", "Mo", "Mo", "Mo", "Mo", "Mo", "Mo", "Mo", "Mo", "Mo", "Mo", "Mo", "Mo", "Mo", "Mo", "Mo", "Mo", "Mo", "Mo", "Mo", "Mo"], "cartesian_positions_angstrom": [[-0.638, 0.205, -15.385], [-7.789, 1.518, -15.32], [-3.002, 4.052, -15.327], [-5.409, 2.783, -15.22], [-2.636, 1.678, -14.111], [-0.315, 3.008, -14.07], [-7.533, 4.377, -13.917], [-4.871, 0.278, -13.881], [-5.802, 3.652, -13.273], [-9.552, 0.643, -12.903], [-6.854, 1.736, -12.83], [-2.21, 4.566, -12.842], [-4.367, 2.741, -12.392], [-7.808, 0.196, -11.972], [-5.136, 0.964, -11.922], [-8.765, 3.201, -11.799], [-1.732, 2.181, -11.712], [-4.736, 3.263, -10.28], [-4.787, 5.22, -10.221], [-1.544, 5.161, -10.134], [-7.919, 5.203, -10.014], [-8.048, 3.245, -10.03], [-1.583, 3.197, -10.012], [-6.331, 2.609, -9.302], [-3.191, 0.632, -9.249], [-6.332, 0.655, -9.191], [-3.236, 2.598, -9.19], [-9.547, 0.616, -9.153], [-0.017, 2.554, -9.062], [-6.371, 3.233, -7.426], [-3.197, 5.188, -7.377], [-6.357, 5.192, -7.35], [-3.205, 3.232, -7.363], [-9.561, 5.176, -7.301], [-0.005, 3.229, -7.281], [-1.609, 0.634, -6.444], [-4.774, 0.641, -6.444], [-7.953, 0.634, -6.436], [-4.797, 2.597, -6.445], [-7.941, 2.591, -6.433], [-1.62, 2.589, -6.412], [-4.78, 0.001, -4.595], [-4.787, 3.238, -4.61], [-1.599, 0.0, -4.59], [-1.6, 3.24, -4.592], [-7.966, -0.001, -4.587], [-7.964, 3.238, -4.603], [-6.377, 2.599, -3.682], [-6.377, 0.642, -3.682], [-3.188, 2.599, -3.682], [-3.188, 0.642, -3.682], [0.0, 2.599, -3.682], [0.0, 0.642, -3.682], [-3.188, 0.002, -1.841], [-3.188, 3.239, -1.841], [0.0, 0.002, -1.841], [0.0, 3.239, -1.841], [-6.377, 0.002, -1.841], [-6.377, 3.239, -1.841], [-4.783, 2.599, -0.92], [-4.783, 0.642, -0.92], [-1.594, 2.599, -0.92], [-1.594, 0.642, -0.92], [-7.971, 2.599, -0.92], [-7.971, 0.642, -0.92], [-1.594, 0.002, 0.92], [-1.594, 3.239, 0.92], [-7.971, 0.002, 0.92], [-7.971, 3.239, 0.92], [-4.783, 0.002, 0.92], [-4.783, 3.239, 0.92], [-3.188, 2.599, 1.841], [-3.188, 0.642, 1.841], [0.0, 2.599, 1.841], [0.0, 0.642, 1.841], [-6.377, 2.599, 1.841], [-6.377, 0.642, 1.841], [0.0, 0.002, 3.682], [0.0, 3.239, 3.682], [-6.377, 0.002, 3.682], [-6.377, 3.239, 3.682], [-3.188, 0.002, 3.682], [-3.188, 3.239, 3.682], [-1.608, 2.595, 4.568], [-1.605, 0.643, 4.612], [-7.962, 2.599, 4.57], [-7.958, 0.648, 4.59], [-4.778, 2.598, 4.601], [-4.784, 0.635, 4.643], [-7.932, 5.189, 6.388], [-1.647, 3.259, 6.396], [-1.652, 5.209, 6.458], [-4.742, 5.194, 6.482], [-7.933, 3.239, 6.438], [-4.781, 3.235, 6.47], [-9.548, 0.69, 7.206], [-0.033, 2.636, 7.211], [-6.349, 2.586, 7.378], [-6.374, 0.617, 7.445], [-3.192, 2.63, 7.418], [-3.199, 0.662, 7.484], [-9.35, 0.168, 9.005], [-0.22, 3.361, 9.032], [-3.02, 3.429, 9.19], [-6.302, 3.14, 9.273], [-6.179, 5.123, 9.329], [-3.506, 0.166, 9.576], [-1.408, 2.056, 10.026], [-8.117, 3.148, 10.061], [-5.693, 1.963, 11.119], [-3.39, 3.248, 11.172], [-8.073, 0.734, 11.191], [-0.989, 4.698, 11.265], [-3.016, 0.879, 12.384], [-5.34, 4.828, 12.37], [-0.626, 2.269, 12.442], [-7.758, 3.541, 12.523], [-7.35, 1.174, 13.722], [-4.998, 2.448, 13.706], [-0.218, 5.084, 13.709], [-2.61, 3.735, 13.738], [-6.955, 3.993, 15.052], [-4.607, 5.28, 14.974], [-9.359, 2.693, 15.04], [-2.212, 1.374, 14.984], [-6.572, 1.623, 16.328], [-4.205, 2.889, 16.312], [-8.955, 0.329, 16.293], [-1.812, 4.204, 16.263], [-6.185, 4.441, 17.622], [-3.816, 0.512, 17.588], [-8.588, 3.158, 17.592], [-1.389, 1.826, 17.555]]}, "structure_relaxed_in_r2scan": {"lattice_angstrom": [[0.0, 5.194, 0.0], [-9.565, 0.0, 0.0], [-0.433, -0.788, 34.136]], "species": ["Mo", "Mo", "Mo", "Mo", "Mo", "Mo", "Mo", "Mo", "N", "Mo", "Mo", "Mo", "Mo", "N", "N", "Ga", "Ga", "N", "Ga", "Ga", "Ga", "N", "N", "Ga", "N", "N", "Ga", "N", "Ga", "N", "Ga", "Ga", "N", "Ga", "N", "N", "N", "N", "Ga", "Ga", "Ga", "Ga", "N", "Ga", "N", "Ga", "N", "Ga", "N", "Ga", "N", "Ga", "N", "Ga", "N", "Ga", "N", "Ga", "N", "Ga", "N", "Ga", "N", "Ga", "N", "Ga", "N", "Ga", "N", "Ga", "N", "Ga", "N", "Ga", "N", "Ga", "N", "Ga", "N", "Ga", "N", "Ga", "N", "Ga", "N", "Ga", "N", "Ga", "N", "Ga", "N", "Ga", "Ga", "N", "N", "N", "Ga", "Ga", "N", "Ga", "N", "Ga", "N", "N", "N", "Mo", "Mo", "Mo", "Mo", "Mo", "Mo", "Mo", "Mo", "Mo", "Mo", "Mo", "Mo", "Mo", "Mo", "Mo", "Mo", "Mo", "Mo", "Mo", "Mo", "Mo", "Mo", "Mo", "Mo", "Mo", "Mo", "Mo", "Mo"], "cartesian_positions_angstrom": [[-0.617, 0.246, -15.378], [-7.808, 1.566, -15.338], [-2.996, 4.121, -15.375], [-5.399, 2.83, -15.204], [-2.649, 1.773, -14.134], [-0.296, 3.082, -14.088], [-7.515, 4.423, -13.943], [-4.828, 0.236, -13.849], [-5.799, 3.617, -13.276], [-9.566, 0.72, -12.92], [-6.901, 1.76, -12.844], [-2.262, 4.666, -12.9], [-4.366, 2.712, -12.383], [-7.829, 0.172, -11.989], [-5.139, 0.949, -11.93], [-8.756, 3.272, -11.82], [-1.715, 2.321, -11.72], [-4.744, 3.268, -10.225], [-4.786, 5.219, -10.218], [-1.556, 5.162, -10.19], [-7.918, 5.207, -10.026], [-8.037, 3.254, -10.028], [-1.582, 3.196, -9.955], [-6.334, 2.615, -9.291], [-3.191, 0.636, -9.245], [-6.335, 0.664, -9.188], [-3.237, 2.602, -9.181], [-9.548, 0.614, -9.169], [-0.009, 2.552, -9.071], [-6.371, 3.239, -7.403], [-3.194, 5.191, -7.393], [-6.359, 5.196, -7.359], [-3.206, 3.236, -7.338], [-9.564, 5.176, -7.328], [0.001, 3.23, -7.273], [-1.605, 0.634, -6.444], [-4.774, 0.643, -6.44], [-7.958, 0.636, -6.434], [-4.797, 2.599, -6.443], [-7.943, 2.592, -6.433], [-1.615, 2.59, -6.419], [-4.781, 0.001, -4.604], [-4.787, 3.238, -4.598], [-1.598, -0.001, -4.602], [-1.599, 3.238, -4.585], [-7.967, -0.001, -4.597], [-7.964, 3.238, -4.593], [-6.377, 2.599, -3.682], [-6.377, 0.642, -3.682], [-3.188, 2.599, -3.682], [-3.188, 0.642, -3.682], [0.0, 2.599, -3.682], [0.0, 0.642, -3.682], [-3.188, 0.002, -1.841], [-3.188, 3.239, -1.841], [0.0, 0.002, -1.841], [0.0, 3.239, -1.841], [-6.377, 0.002, -1.841], [-6.377, 3.239, -1.841], [-4.783, 2.599, -0.92], [-4.783, 0.642, -0.92], [-1.594, 2.599, -0.92], [-1.594, 0.642, -0.92], [-7.971, 2.599, -0.92], [-7.971, 0.642, -0.92], [-1.594, 0.002, 0.92], [-1.594, 3.239, 0.92], [-7.971, 0.002, 0.92], [-7.971, 3.239, 0.92], [-4.783, 0.002, 0.92], [-4.783, 3.239, 0.92], [-3.188, 2.599, 1.841], [-3.188, 0.642, 1.841], [0.0, 2.599, 1.841], [0.0, 0.642, 1.841], [-6.377, 2.599, 1.841], [-6.377, 0.642, 1.841], [0.0, 0.002, 3.682], [0.0, 3.239, 3.682], [-6.377, 0.002, 3.682], [-6.377, 3.239, 3.682], [-3.188, 0.002, 3.682], [-3.188, 3.239, 3.682], [-1.608, 2.597, 4.579], [-1.603, 0.646, 4.596], [-7.962, 2.601, 4.588], [-7.956, 0.648, 4.584], [-4.779, 2.598, 4.614], [-4.782, 0.637, 4.626], [-7.921, 5.196, 6.408], [-1.643, 3.267, 6.389], [-1.646, 5.214, 6.458], [-4.741, 5.196, 6.49], [-7.935, 3.246, 6.439], [-4.783, 3.239, 6.461], [-9.543, 0.696, 7.201], [-0.035, 2.643, 7.228], [-6.348, 2.573, 7.393], [-6.356, 0.62, 7.433], [-3.194, 2.628, 7.418], [-3.19, 0.669, 7.463], [-9.383, 0.17, 9.018], [-0.235, 3.368, 9.037], [-3.028, 3.433, 9.168], [-6.318, 3.145, 9.266], [-6.151, 5.101, 9.365], [-3.509, 0.16, 9.589], [-1.469, 2.052, 9.995], [-8.136, 3.106, 10.085], [-5.701, 1.949, 11.128], [-3.44, 3.214, 11.156], [-8.088, 0.72, 11.174], [-1.014, 4.631, 11.241], [-3.0, 0.86, 12.395], [-5.358, 4.815, 12.384], [-0.662, 2.227, 12.45], [-7.778, 3.52, 12.504], [-7.378, 1.149, 13.735], [-5.016, 2.44, 13.688], [-0.218, 5.051, 13.693], [-2.624, 3.729, 13.718], [-6.981, 3.972, 15.044], [-4.632, 5.266, 14.96], [-9.402, 2.668, 14.992], [-2.248, 1.361, 14.97], [-6.629, 1.601, 16.275], [-4.24, 2.876, 16.271], [-9.028, 0.306, 16.255], [-1.852, 4.2, 16.224], [-6.254, 4.436, 17.589], [-3.882, 0.49, 17.529], [-8.62, 3.123, 17.553], [-1.445, 1.82, 17.503]]}}, {"contact_face": "(110)", "contact_strains_percent": [6.1, -1.2], "area_angstrom2": 66.2, "formula": "Ga64Mo63N66", "electron_barrier_eV": 1.0, "hole_barrier_eV": 2.15, "interface_energy_J_per_m2": 2.21, "k_mesh": [6, 2, 1], "largest_force_eV_per_angstrom": 0.093, "relaxation_settled": true, "thickest_mixed_layer_angstrom": 0.0, "contact_atoms": 63, "contact_atoms_over_3.6_angstrom_from_the_semiconductors": 43, "structure_from_the_learned_potential": {"lattice_angstrom": [[0.0, 5.194, 0.0], [-12.754, 0.0, 0.0], [2.388, -1.347, 37.848]], "species": ["Mo", "Mo", "Mo", "Mo", "Mo", "Mo", "Mo", "Mo", "Mo", "Mo", "Mo", "Mo", "Mo", "Mo", "Mo", "Mo", "Mo", "Mo", "N", "N", "N", "N", "Ga", "Ga", "N", "N", "Ga", "Ga", "Ga", "Ga", "Ga", "N", "Ga", "N", "N", "N", "N", "N", "Ga", "N", "Ga", "N", "Ga", "Ga", "N", "Ga", "Ga", "N", "N", "N", "Ga", "Ga", "Ga", "N", "Ga", "N", "Ga", "N", "Ga", "N", "Ga", "N", "Ga", "N", "Ga", "N", "Ga", "N", "Ga", "N", "Ga", "N", "Ga", "N", "Ga", "N", "Ga", "N", "Ga", "N", "Ga", "N", "Ga", "N", "Ga", "N", "Ga", "N", "Ga", "N", "Ga", "N", "Ga", "N", "Ga", "N", "Ga", "N", "Ga", "N", "Ga", "N", "Ga", "N", "Ga", "N", "Ga", "N", "Ga", "N", "Ga", "N", "Ga", "N", "Ga", "N", "Ga", "Ga", "Ga", "Ga", "N", "N", "N", "N", "Ga", "N", "Ga", "Ga", "N", "Ga", "N", "N", "N", "Ga", "N", "N", "N", "Ga", "Ga", "Ga", "N", "N", "Ga", "Ga", "Ga", "Ga", "N", "N", "Mo", "Mo", "Mo", "Mo", "Mo", "Mo", "Mo", "Mo", "Mo", "Mo", "Mo", "Mo", "Mo", "Mo", "Mo", "Mo", "Mo", "Mo", "Mo", "Mo", "Mo", "Mo", "Mo", "Mo", "Mo", "Mo", "Mo", "Mo", "Mo", "Mo", "Mo", "Mo", "Mo", "Mo", "Mo", "Mo", "Mo", "Mo", "Mo", "Mo", "Mo", "Mo", "Mo", "Mo", "Mo"], "cartesian_positions_angstrom": [[-8.114, 0.621, -14.708], [-5.301, 1.225, -14.662], [-9.521, 2.893, -14.662], [-6.662, 3.546, -14.676], [-0.928, 4.646, -14.569], [-10.898, 5.22, -14.599], [-12.354, 2.337, -14.566], [-2.434, 1.79, -14.543], [-3.811, 4.073, -14.552], [-6.079, 5.162, -12.61], [-3.033, 0.306, -12.567], [-8.881, 4.264, -12.575], [-0.216, 0.811, -12.502], [-10.161, 1.389, -12.516], [-7.334, 2.381, -12.438], [-11.613, 3.645, -12.338], [-4.694, 2.708, -12.29], [-1.585, 3.198, -12.155], [-7.989, 0.652, -11.715], [-4.62, 0.83, -11.535], [-7.979, 3.249, -10.292], [-11.191, 3.251, -10.23], [-11.169, 0.044, -10.187], [-1.59, 5.234, -10.154], [-1.609, 3.222, -10.139], [-4.763, 3.247, -10.14], [-7.96, 5.18, -9.917], [-4.748, 5.151, -9.854], [-9.574, 2.617, -9.313], [-6.379, 2.603, -9.262], [-12.736, 2.594, -9.252], [0.002, 0.65, -9.21], [-3.194, 2.571, -9.199], [-9.603, 0.659, -9.174], [-3.123, 0.628, -9.093], [-6.372, 0.652, -9.081], [-9.569, 3.235, -7.434], [-12.753, 3.231, -7.403], [-12.752, 5.186, -7.361], [-6.387, 3.232, -7.392], [-9.594, 5.192, -7.336], [-3.186, 3.223, -7.358], [-3.154, 5.173, -7.275], [-6.384, 5.185, -7.263], [-11.173, 0.643, -6.437], [-11.156, 2.6, -6.466], [-7.987, 2.598, -6.463], [-7.999, 0.64, -6.422], [-4.771, 0.633, -6.41], [-1.565, 0.636, -6.413], [-4.789, 2.59, -6.443], [-1.581, 2.59, -6.442], [-4.78, -0.004, -4.574], [-4.786, 3.236, -4.607], [-1.586, -0.003, -4.579], [-1.593, 3.236, -4.606], [-11.162, 0.002, -4.594], [-11.158, 3.237, -4.621], [-7.977, -0.002, -4.583], [-7.974, 3.236, -4.618], [-6.377, 2.599, -3.682], [-6.377, 0.642, -3.682], [-3.188, 2.599, -3.682], [-3.188, 0.642, -3.682], [0.0, 2.599, -3.682], [0.0, 0.642, -3.682], [-9.565, 2.599, -3.682], [-9.565, 0.642, -3.682], [-3.188, 0.002, -1.841], [-3.188, 3.239, -1.841], [0.0, 0.002, -1.841], [0.0, 3.239, -1.841], [-9.565, 0.002, -1.841], [-9.565, 3.239, -1.841], [-6.377, 0.002, -1.841], [-6.377, 3.239, -1.841], [-4.783, 2.599, -0.92], [-4.783, 0.642, -0.92], [-1.594, 2.599, -0.92], [-1.594, 0.642, -0.92], [-11.16, 2.599, -0.92], [-11.16, 0.642, -0.92], [-7.971, 2.599, -0.92], [-7.971, 0.642, -0.92], [-1.594, 0.002, 0.92], [-1.594, 3.239, 0.92], [-11.16, 0.002, 0.92], [-11.16, 3.239, 0.92], [-7.971, 0.002, 0.92], [-7.971, 3.239, 0.92], [-4.783, 0.002, 0.92], [-4.783, 3.239, 0.92], [-3.188, 2.599, 1.841], [-3.188, 0.642, 1.841], [0.0, 2.599, 1.841], [0.0, 0.642, 1.841], [-9.565, 2.599, 1.841], [-9.565, 0.642, 1.841], [-6.377, 2.599, 1.841], [-6.377, 0.642, 1.841], [0.0, 0.002, 3.682], [0.0, 3.239, 3.682], [-9.565, 0.002, 3.682], [-9.565, 3.239, 3.682], [-6.377, 0.002, 3.682], [-6.377, 3.239, 3.682], [-3.188, 0.002, 3.682], [-3.188, 3.239, 3.682], [-1.592, 2.6, 4.593], [-1.592, 0.642, 4.614], [-11.161, 2.6, 4.59], [-11.162, 0.642, 4.614], [-7.972, 2.596, 4.582], [-7.975, 0.641, 4.604], [-4.78, 2.596, 4.583], [-4.781, 0.641, 4.602], [-4.77, 5.192, 6.432], [-7.984, 5.192, 6.435], [-1.584, 5.203, 6.453], [-11.173, 5.203, 6.454], [-7.972, 3.236, 6.424], [-4.774, 3.237, 6.426], [-11.164, 3.247, 6.434], [-1.589, 3.246, 6.438], [-6.371, 2.58, 7.302], [-6.378, 0.631, 7.337], [-9.566, 2.597, 7.317], [-3.183, 2.595, 7.331], [-3.18, 0.642, 7.377], [0.002, 2.61, 7.346], [-9.58, 0.645, 7.386], [-0.001, 0.654, 7.418], [-6.358, 3.234, 9.135], [-6.371, 5.171, 9.158], [-9.539, 3.26, 9.148], [-3.176, 3.255, 9.173], [-12.736, 3.276, 9.185], [-3.163, 5.199, 9.219], [-9.579, 5.221, 9.232], [-12.746, 5.241, 9.278], [-4.795, 0.656, 10.05], [-7.951, 0.626, 10.08], [-7.931, 2.633, 10.089], [-4.778, 2.642, 10.097], [-11.102, 2.72, 10.119], [-1.578, 2.653, 10.13], [-1.611, 0.633, 10.228], [-11.173, 0.675, 10.284], [-4.888, 0.686, 12.068], [-7.851, 0.219, 12.083], [-10.666, 4.836, 12.243], [-2.156, 1.195, 12.281], [-0.749, 4.15, 12.319], [-12.064, 1.831, 12.363], [-3.535, 3.524, 12.367], [-6.396, 3.134, 12.363], [-9.251, 2.593, 12.446], [-7.067, 1.592, 14.372], [-5.724, 4.496, 14.396], [-4.252, 2.175, 14.407], [-1.424, 2.74, 14.426], [-9.928, 0.999, 14.433], [-11.397, 3.304, 14.438], [-8.56, 3.903, 14.43], [-2.886, 5.05, 14.437], [-0.032, 0.416, 14.446], [-6.402, 3.038, 16.608], [-4.988, 0.726, 16.644], [-3.572, 3.604, 16.627], [-9.231, 2.459, 16.624], [-7.814, 0.163, 16.644], [-12.068, 1.874, 16.638], [-10.656, 4.767, 16.643], [-2.15, 1.298, 16.648], [-0.738, 4.187, 16.645], [-7.125, 1.585, 18.813], [-5.693, 4.473, 18.814], [-4.283, 2.166, 18.82], [-9.958, 1.006, 18.837], [-8.539, 3.891, 18.82], [-0.015, 0.43, 18.85], [-11.369, 3.314, 18.843], [-2.843, 5.058, 18.835], [-1.437, 2.743, 18.842], [-7.846, 0.143, 21.011], [-6.413, 3.036, 20.998], [-4.986, 0.736, 20.988], [-10.662, 4.749, 21.061], [-9.251, 2.439, 21.023], [-0.719, 4.189, 21.071], [-12.072, 1.873, 21.048], [-3.543, 3.625, 21.014], [-2.13, 1.316, 21.008]]}, "structure_relaxed_in_r2scan": {"lattice_angstrom": [[0.0, 5.194, 0.0], [-12.754, 0.0, 0.0], [2.367, -1.327, 37.804]], "species": ["Mo", "Mo", "Mo", "Mo", "Mo", "Mo", "Mo", "Mo", "Mo", "Mo", "Mo", "Mo", "Mo", "Mo", "Mo", "Mo", "Mo", "Mo", "N", "N", "N", "N", "Ga", "Ga", "N", "N", "Ga", "Ga", "Ga", "Ga", "Ga", "N", "Ga", "N", "N", "N", "N", "N", "Ga", "N", "Ga", "N", "Ga", "Ga", "N", "Ga", "Ga", "N", "N", "N", "Ga", "Ga", "Ga", "N", "Ga", "N", "Ga", "N", "Ga", "N", "Ga", "N", "Ga", "N", "Ga", "N", "Ga", "N", "Ga", "N", "Ga", "N", "Ga", "N", "Ga", "N", "Ga", "N", "Ga", "N", "Ga", "N", "Ga", "N", "Ga", "N", "Ga", "N", "Ga", "N", "Ga", "N", "Ga", "N", "Ga", "N", "Ga", "N", "Ga", "N", "Ga", "N", "Ga", "N", "Ga", "N", "Ga", "N", "Ga", "N", "Ga", "N", "Ga", "N", "Ga", "N", "Ga", "Ga", "Ga", "Ga", "N", "N", "N", "N", "Ga", "N", "Ga", "Ga", "N", "Ga", "N", "N", "N", "Ga", "N", "N", "N", "Ga", "Ga", "Ga", "N", "N", "Ga", "Ga", "Ga", "Ga", "N", "N", "Mo", "Mo", "Mo", "Mo", "Mo", "Mo", "Mo", "Mo", "Mo", "Mo", "Mo", "Mo", "Mo", "Mo", "Mo", "Mo", "Mo", "Mo", "Mo", "Mo", "Mo", "Mo", "Mo", "Mo", "Mo", "Mo", "Mo", "Mo", "Mo", "Mo", "Mo", "Mo", "Mo", "Mo", "Mo", "Mo", "Mo", "Mo", "Mo", "Mo", "Mo", "Mo", "Mo", "Mo", "Mo"], "cartesian_positions_angstrom": [[-8.098, 0.612, -14.736], [-5.282, 1.221, -14.685], [-9.519, 2.867, -14.682], [-6.654, 3.526, -14.688], [-0.931, 4.635, -14.591], [-10.899, 5.201, -14.629], [-12.354, 2.331, -14.59], [-2.423, 1.786, -14.58], [-3.816, 4.072, -14.609], [-6.028, 5.069, -12.621], [-3.055, 0.336, -12.6], [-8.84, 4.263, -12.592], [-0.211, 0.816, -12.521], [-10.144, 1.436, -12.552], [-7.33, 2.355, -12.444], [-11.594, 3.649, -12.344], [-4.567, 2.73, -12.314], [-1.67, 3.201, -12.21], [-7.964, 0.626, -11.688], [-4.684, 0.855, -11.529], [-7.954, 3.235, -10.26], [-11.178, 3.261, -10.234], [-11.169, 0.061, -10.208], [-1.604, 5.228, -10.193], [-1.608, 3.228, -10.147], [-4.76, 3.259, -10.148], [-7.957, 5.168, -9.899], [-4.754, 5.163, -9.852], [-9.564, 2.616, -9.31], [-6.365, 2.605, -9.25], [-12.744, 2.605, -9.269], [-0.005, 0.658, -9.218], [-3.185, 2.581, -9.214], [-9.607, 0.66, -9.169], [-3.125, 0.64, -9.096], [-6.375, 0.66, -9.06], [-9.568, 3.241, -7.422], [-12.752, 3.238, -7.402], [-12.755, 5.192, -7.379], [-6.38, 3.241, -7.372], [-9.6, 5.196, -7.341], [-3.185, 3.231, -7.355], [-3.151, 5.181, -7.291], [-6.382, 5.193, -7.258], [-11.178, 0.647, -6.435], [-11.159, 2.602, -6.472], [-7.985, 2.6, -6.463], [-8.002, 0.644, -6.416], [-4.766, 0.639, -6.402], [-1.564, 0.641, -6.413], [-4.783, 2.593, -6.442], [-1.58, 2.594, -6.45], [-4.779, -0.003, -4.578], [-4.784, 3.238, -4.599], [-1.586, -0.002, -4.587], [-1.592, 3.237, -4.604], [-11.164, 0.002, -4.6], [-11.158, 3.238, -4.617], [-7.979, -0.001, -4.587], [-7.974, 3.238, -4.611], [-6.377, 2.599, -3.682], [-6.377, 0.642, -3.682], [-3.188, 2.599, -3.682], [-3.188, 0.642, -3.682], [0.0, 2.599, -3.682], [0.0, 0.642, -3.682], [-9.565, 2.599, -3.682], [-9.565, 0.642, -3.682], [-3.188, 0.002, -1.841], [-3.188, 3.239, -1.841], [0.0, 0.002, -1.841], [0.0, 3.239, -1.841], [-9.565, 0.002, -1.841], [-9.565, 3.239, -1.841], [-6.377, 0.002, -1.841], [-6.377, 3.239, -1.841], [-4.783, 2.599, -0.92], [-4.783, 0.642, -0.92], [-1.594, 2.599, -0.92], [-1.594, 0.642, -0.92], [-11.16, 2.599, -0.92], [-11.16, 0.642, -0.92], [-7.971, 2.599, -0.92], [-7.971, 0.642, -0.92], [-1.594, 0.002, 0.92], [-1.594, 3.239, 0.92], [-11.16, 0.002, 0.92], [-11.16, 3.239, 0.92], [-7.971, 0.002, 0.92], [-7.971, 3.239, 0.92], [-4.783, 0.002, 0.92], [-4.783, 3.239, 0.92], [-3.188, 2.599, 1.841], [-3.188, 0.642, 1.841], [0.0, 2.599, 1.841], [0.0, 0.642, 1.841], [-9.565, 2.599, 1.841], [-9.565, 0.642, 1.841], [-6.377, 2.599, 1.841], [-6.377, 0.642, 1.841], [0.0, 0.002, 3.682], [0.0, 3.239, 3.682], [-9.565, 0.002, 3.682], [-9.565, 3.239, 3.682], [-6.377, 0.002, 3.682], [-6.377, 3.239, 3.682], [-3.188, 0.002, 3.682], [-3.188, 3.239, 3.682], [-1.593, 2.6, 4.6], [-1.591, 0.642, 4.609], [-11.161, 2.598, 4.594], [-11.162, 0.642, 4.608], [-7.972, 2.594, 4.585], [-7.975, 0.64, 4.598], [-4.779, 2.595, 4.59], [-4.78, 0.641, 4.597], [-4.77, 5.189, 6.436], [-7.983, 5.186, 6.436], [-1.585, 5.199, 6.456], [-11.171, 5.197, 6.454], [-7.971, 3.234, 6.414], [-4.77, 3.235, 6.424], [-11.162, 3.243, 6.427], [-1.588, 3.244, 6.437], [-6.372, 2.578, 7.308], [-6.379, 0.632, 7.324], [-9.563, 2.595, 7.324], [-3.182, 2.596, 7.348], [-3.18, 0.644, 7.368], [0.005, 2.608, 7.355], [-9.579, 0.643, 7.373], [0.001, 0.652, 7.405], [-6.358, 3.235, 9.123], [-6.37, 5.174, 9.161], [-9.532, 3.26, 9.136], [-3.17, 3.258, 9.181], [-12.725, 3.272, 9.179], [-3.17, 5.204, 9.226], [-9.575, 5.221, 9.232], [-12.748, 5.235, 9.276], [-4.798, 0.655, 10.047], [-7.952, 0.631, 10.07], [-7.921, 2.63, 10.114], [-4.785, 2.632, 10.114], [-11.088, 2.724, 10.149], [-1.564, 2.655, 10.157], [-1.609, 0.634, 10.225], [-11.175, 0.655, 10.28], [-4.957, 0.695, 12.108], [-7.815, 0.211, 12.098], [-10.662, 4.834, 12.234], [-2.196, 1.2, 12.297], [-0.749, 4.183, 12.326], [-12.119, 1.835, 12.37], [-3.562, 3.553, 12.379], [-6.405, 3.114, 12.375], [-9.275, 2.583, 12.441], [-7.092, 1.593, 14.391], [-5.727, 4.506, 14.412], [-4.271, 2.175, 14.427], [-1.443, 2.738, 14.447], [-9.953, 0.997, 14.426], [-11.408, 3.314, 14.446], [-8.571, 3.92, 14.428], [-2.885, 5.059, 14.441], [-0.039, 0.423, 14.453], [-6.424, 3.041, 16.602], [-5.002, 0.727, 16.62], [-3.591, 3.61, 16.619], [-9.254, 2.464, 16.618], [-7.829, 0.16, 16.621], [-12.084, 1.879, 16.628], [-10.668, 4.769, 16.621], [-2.165, 1.302, 16.62], [-0.754, 4.189, 16.631], [-7.14, 1.588, 18.779], [-5.712, 4.481, 18.79], [-4.297, 2.17, 18.782], [-9.967, 1.011, 18.804], [-8.554, 3.892, 18.793], [-0.032, 0.438, 18.818], [-11.379, 3.322, 18.813], [-2.861, 5.061, 18.808], [-1.449, 2.747, 18.805], [-7.863, 0.147, 20.968], [-6.427, 3.033, 20.955], [-5.003, 0.743, 20.946], [-10.677, 4.756, 21.0], [-9.266, 2.442, 20.98], [-0.73, 4.19, 21.003], [-12.078, 1.878, 20.994], [-3.562, 3.626, 20.956], [-2.148, 1.32, 20.962]]}}, {"contact_face": "(110)", "contact_strains_percent": [5.8, -4.5], "area_angstrom2": 49.7, "formula": "Ga49Mo39N53", "electron_barrier_eV": 1.1, "hole_barrier_eV": 2.05, "interface_energy_J_per_m2": 1.92, "rough_electron_barriers_at_the_semiconductors_upper_and_lower_faces_from_the_field_in_its_middle_eV": [1.05, 1.16], "k_mesh": [6, 4, 1], "largest_force_eV_per_angstrom": 0.086, "relaxation_settled": true, "thickest_mixed_layer_angstrom": 0.4, "contact_atoms": 39, "contact_atoms_over_3.6_angstrom_from_the_semiconductors": 18, "structure_from_the_learned_potential": {"lattice_angstrom": [[0.0, 5.194, 0.0], [-9.565, 0.0, 0.0], [3.209, 0.126, 35.79]], "species": ["Mo", "Mo", "Mo", "Mo", "Mo", "Mo", "Mo", "Mo", "Mo", "Mo", "N", "Mo", "Mo", "N", "Ga", "N", "Ga", "N", "N", "N", "Ga", "Ga", "N", "Ga", "Ga", "Ga", "N", "N", "Ga", "N", "N", "N", "Ga", "Ga", "N", "N", "N", "Ga", "Ga", "Ga", "Ga", "N", "Ga", "N", "Ga", "N", "Ga", "N", "Ga", "N", "Ga", "N", "Ga", "N", "Ga", "N", "Ga", "N", "Ga", "N", "Ga", "N", "Ga", "N", "Ga", "N", "Ga", "N", "Ga", "N", "Ga", "N", "Ga", "N", "Ga", "N", "Ga", "N", "Ga", "N", "Ga", "N", "Ga", "N", "Ga", "N", "Ga", "N", "Ga", "Ga", "Ga", "N", "N", "N", "N", "Ga", "N", "Ga", "Ga", "N", "N", "Ga", "Ga", "N", "N", "Ga", "N", "N", "Ga", "Ga", "Ga", "N", "Mo", "N", "Mo", "Mo", "N", "Mo", "Mo", "Mo", "Mo", "Mo", "Mo", "Mo", "Mo", "Mo", "Mo", "Mo", "Mo", "Mo", "Mo", "Mo", "Mo", "Mo", "Mo", "Mo", "Mo", "Mo", "Mo", "Mo", "Mo"], "cartesian_positions_angstrom": [[-1.542, 0.39, -14.711], [-8.369, 1.122, -14.752], [-4.245, 4.784, -14.642], [-5.658, 1.861, -14.639], [-6.966, 4.102, -14.64], [-2.951, 2.574, -14.594], [-0.141, 3.334, -14.614], [-3.534, 0.892, -12.616], [-6.254, 0.382, -12.606], [-9.262, 0.079, -12.591], [-0.039, 3.356, -12.564], [-7.638, 2.771, -12.347], [-4.965, 3.216, -12.163], [-1.561, 0.573, -12.06], [-1.763, 2.726, -12.014], [-7.863, 0.92, -11.548], [-4.807, 0.053, -10.187], [-4.786, 3.234, -10.155], [-7.943, 3.273, -10.147], [-1.626, 3.23, -10.131], [-1.595, 5.169, -10.098], [-7.94, 5.17, -9.882], [-3.198, 0.635, -9.236], [-9.545, 2.6, -9.255], [-6.389, 2.593, -9.208], [-3.199, 2.587, -9.211], [-0.037, 0.64, -9.154], [-6.32, 0.648, -9.107], [-3.197, 5.184, -7.359], [-0.002, 3.228, -7.39], [-3.196, 3.228, -7.382], [-6.372, 3.23, -7.362], [-0.019, 5.184, -7.313], [-6.35, 5.18, -7.29], [-7.973, 0.634, -6.434], [-1.614, 0.637, -6.437], [-4.762, 0.639, -6.418], [-1.594, 2.594, -6.451], [-7.976, 2.593, -6.445], [-4.78, 2.592, -6.433], [-4.777, -0.003, -4.579], [-4.782, 3.238, -4.603], [-1.598, -0.001, -4.589], [-1.595, 3.236, -4.614], [-7.972, -0.002, -4.586], [-7.972, 3.236, -4.609], [-6.377, 2.599, -3.682], [-6.377, 0.642, -3.682], [-3.188, 2.599, -3.682], [-3.188, 0.642, -3.682], [0.0, 2.599, -3.682], [0.0, 0.642, -3.682], [-3.188, 0.002, -1.841], [-3.188, 3.239, -1.841], [0.0, 0.002, -1.841], [0.0, 3.239, -1.841], [-6.377, 0.002, -1.841], [-6.377, 3.239, -1.841], [-4.783, 2.599, -0.92], [-4.783, 0.642, -0.92], [-1.594, 2.599, -0.92], [-1.594, 0.642, -0.92], [-7.971, 2.599, -0.92], [-7.971, 0.642, -0.92], [-1.594, 0.002, 0.92], [-1.594, 3.239, 0.92], [-7.971, 0.002, 0.92], [-7.971, 3.239, 0.92], [-4.783, 0.002, 0.92], [-4.783, 3.239, 0.92], [-3.188, 2.599, 1.841], [-3.188, 0.642, 1.841], [0.0, 2.599, 1.841], [0.0, 0.642, 1.841], [-6.377, 2.599, 1.841], [-6.377, 0.642, 1.841], [0.0, 0.002, 3.682], [0.0, 3.239, 3.682], [-6.377, 0.002, 3.682], [-6.377, 3.239, 3.682], [-3.188, 0.002, 3.682], [-3.188, 3.239, 3.682], [-1.596, 2.599, 4.593], [-1.597, 0.642, 4.609], [-7.972, 2.597, 4.583], [-7.972, 0.643, 4.597], [-4.779, 2.6, 4.589], [-4.779, 0.644, 4.605], [-7.972, 5.193, 6.424], [-4.768, 5.203, 6.438], [-1.604, 5.196, 6.442], [-7.978, 3.238, 6.431], [-4.771, 3.246, 6.44], [-1.6, 3.238, 6.448], [-6.376, 0.646, 7.332], [-6.376, 2.593, 7.308], [-0.001, 0.632, 7.353], [-0.001, 2.585, 7.333], [-3.19, 2.601, 7.359], [-3.184, 0.644, 7.397], [-6.38, 3.272, 9.138], [-6.342, 5.207, 9.162], [-0.014, 5.181, 9.179], [-0.008, 3.23, 9.197], [-3.181, 3.269, 9.237], [-3.186, 5.235, 9.266], [-7.96, 0.643, 10.03], [-4.814, 0.691, 10.086], [-1.599, 2.567, 10.09], [-7.94, 2.648, 10.092], [-4.822, 2.641, 10.101], [-1.548, 0.644, 10.151], [-7.918, 0.544, 12.01], [-1.656, 3.298, 12.051], [-5.116, 1.011, 12.217], [-1.241, 0.14, 12.241], [-3.182, 0.564, 12.338], [-6.495, 3.404, 12.343], [-3.649, 3.762, 12.384], [-9.263, 2.906, 12.439], [-7.168, 1.985, 14.406], [-3.114, 0.514, 14.393], [-5.877, 4.914, 14.428], [-8.589, 4.247, 14.431], [-1.773, 3.427, 14.408], [-0.339, 1.27, 14.468], [-4.485, 2.696, 14.513], [-9.252, 2.731, 16.663], [-7.891, 0.496, 16.7], [-6.554, 3.456, 16.673], [-2.409, 1.984, 16.664], [-1.072, 4.93, 16.657], [-5.165, 1.218, 16.699], [-3.783, 4.214, 16.668], [-0.383, 1.256, 18.918], [-8.571, 4.22, 18.943], [-7.239, 1.966, 18.931], [-3.075, 0.507, 18.906], [-1.734, 3.464, 18.896], [-5.841, 4.927, 18.902], [-4.473, 2.737, 18.876]]}, "structure_relaxed_in_r2scan": {"lattice_angstrom": [[0.0, 5.194, 0.0], [-9.565, 0.0, 0.0], [3.189, 0.093, 35.83]], "species": ["Mo", "Mo", "Mo", "Mo", "Mo", "Mo", "Mo", "Mo", "Mo", "Mo", "N", "Mo", "Mo", "N", "Ga", "N", "Ga", "N", "N", "N", "Ga", "Ga", "N", "Ga", "Ga", "Ga", "N", "N", "Ga", "N", "N", "N", "Ga", "Ga", "N", "N", "N", "Ga", "Ga", "Ga", "Ga", "N", "Ga", "N", "Ga", "N", "Ga", "N", "Ga", "N", "Ga", "N", "Ga", "N", "Ga", "N", "Ga", "N", "Ga", "N", "Ga", "N", "Ga", "N", "Ga", "N", "Ga", "N", "Ga", "N", "Ga", "N", "Ga", "N", "Ga", "N", "Ga", "N", "Ga", "N", "Ga", "N", "Ga", "N", "Ga", "N", "Ga", "N", "Ga", "Ga", "Ga", "N", "N", "N", "N", "Ga", "N", "Ga", "Ga", "N", "N", "Ga", "Ga", "N", "N", "Ga", "N", "N", "Ga", "Ga", "Ga", "N", "Mo", "N", "Mo", "Mo", "N", "Mo", "Mo", "Mo", "Mo", "Mo", "Mo", "Mo", "Mo", "Mo", "Mo", "Mo", "Mo", "Mo", "Mo", "Mo", "Mo", "Mo", "Mo", "Mo", "Mo", "Mo", "Mo", "Mo", "Mo"], "cartesian_positions_angstrom": [[-1.51, 0.43, -14.762], [-8.357, 1.151, -14.792], [-4.247, 4.803, -14.716], [-5.632, 1.87, -14.66], [-6.968, 4.103, -14.658], [-2.937, 2.592, -14.623], [-0.128, 3.359, -14.647], [-3.503, 0.82, -12.677], [-6.222, 0.403, -12.619], [-9.235, 0.092, -12.604], [-0.062, 3.373, -12.601], [-7.639, 2.804, -12.366], [-4.96, 3.258, -12.241], [-1.539, 0.605, -11.976], [-1.753, 2.691, -12.004], [-7.875, 0.942, -11.549], [-4.808, 0.044, -10.206], [-4.782, 3.236, -10.174], [-7.941, 3.281, -10.149], [-1.622, 3.235, -10.121], [-1.6, 5.175, -10.085], [-7.944, 5.183, -9.884], [-3.207, 0.641, -9.216], [-9.544, 2.605, -9.26], [-6.375, 2.604, -9.23], [-3.21, 2.594, -9.221], [-0.036, 0.652, -9.134], [-6.321, 0.659, -9.106], [-3.203, 5.19, -7.366], [-0.001, 3.237, -7.38], [-3.199, 3.234, -7.374], [-6.371, 3.237, -7.359], [-0.019, 5.191, -7.315], [-6.35, 5.188, -7.304], [-7.972, 0.64, -6.426], [-1.616, 0.641, -6.428], [-4.765, 0.643, -6.409], [-1.596, 2.597, -6.458], [-7.973, 2.598, -6.452], [-4.783, 2.595, -6.439], [-4.778, -0.002, -4.586], [-4.782, 3.238, -4.596], [-1.599, -0.0, -4.596], [-1.595, 3.237, -4.607], [-7.972, -0.0, -4.594], [-7.972, 3.238, -4.602], [-6.377, 2.599, -3.682], [-6.377, 0.642, -3.682], [-3.188, 2.599, -3.682], [-3.188, 0.642, -3.682], [0.0, 2.599, -3.682], [0.0, 0.642, -3.682], [-3.188, 0.002, -1.841], [-3.188, 3.239, -1.841], [0.0, 0.002, -1.841], [0.0, 3.239, -1.841], [-6.377, 0.002, -1.841], [-6.377, 3.239, -1.841], [-4.783, 2.599, -0.92], [-4.783, 0.642, -0.92], [-1.594, 2.599, -0.92], [-1.594, 0.642, -0.92], [-7.971, 2.599, -0.92], [-7.971, 0.642, -0.92], [-1.594, 0.002, 0.92], [-1.594, 3.239, 0.92], [-7.971, 0.002, 0.92], [-7.971, 3.239, 0.92], [-4.783, 0.002, 0.92], [-4.783, 3.239, 0.92], [-3.188, 2.599, 1.841], [-3.188, 0.642, 1.841], [0.0, 2.599, 1.841], [0.0, 0.642, 1.841], [-6.377, 2.599, 1.841], [-6.377, 0.642, 1.841], [0.0, 0.002, 3.682], [0.0, 3.239, 3.682], [-6.377, 0.002, 3.682], [-6.377, 3.239, 3.682], [-3.188, 0.002, 3.682], [-3.188, 3.239, 3.682], [-1.596, 2.6, 4.602], [-1.597, 0.643, 4.602], [-7.973, 2.597, 4.59], [-7.973, 0.644, 4.588], [-4.779, 2.6, 4.596], [-4.778, 0.646, 4.596], [-7.975, 5.197, 6.426], [-4.768, 5.208, 6.441], [-1.604, 5.201, 6.448], [-7.979, 3.243, 6.423], [-4.771, 3.251, 6.43], [-1.598, 3.244, 6.44], [-6.378, 0.657, 7.312], [-6.376, 2.601, 7.314], [-0.001, 0.642, 7.344], [0.001, 2.593, 7.345], [-3.191, 2.61, 7.368], [-3.185, 0.655, 7.389], [-6.376, 3.284, 9.126], [-6.348, 5.221, 9.156], [-0.011, 5.192, 9.19], [-0.004, 3.243, 9.188], [-3.175, 3.279, 9.216], [-3.187, 5.242, 9.272], [-7.957, 0.657, 10.023], [-4.822, 0.717, 10.071], [-1.594, 2.569, 10.101], [-7.931, 2.65, 10.113], [-4.811, 2.672, 10.12], [-1.553, 0.647, 10.15], [-7.926, 0.515, 12.028], [-1.677, 3.259, 12.034], [-5.132, 0.985, 12.208], [-1.21, 0.125, 12.258], [-3.186, 0.475, 12.397], [-6.472, 3.408, 12.358], [-3.653, 3.729, 12.435], [-9.272, 2.91, 12.433], [-7.184, 1.96, 14.424], [-3.127, 0.484, 14.436], [-5.886, 4.897, 14.443], [-8.582, 4.213, 14.461], [-1.746, 3.409, 14.433], [-0.345, 1.227, 14.472], [-4.474, 2.676, 14.55], [-9.245, 2.716, 16.678], [-7.903, 0.477, 16.703], [-6.545, 3.433, 16.682], [-2.401, 1.966, 16.692], [-1.072, 4.923, 16.676], [-5.183, 1.202, 16.715], [-3.782, 4.193, 16.692], [-0.389, 1.248, 18.916], [-8.572, 4.198, 18.932], [-7.245, 1.944, 18.922], [-3.089, 0.486, 18.92], [-1.747, 3.45, 18.908], [-5.839, 4.908, 18.892], [-4.475, 2.707, 18.897]]}}], "notes_on_the_results": {"known_limit": "This design's search didn't favour stoichiometric faces.", "notes": ["in cell 4 the two interfaces together hold much more N than the semiconductor's formula gives, as the search could add and remove atoms; a real contact with less N to draw on could have another barrier", "the chemical potentials given are in the middle of the range that the two crystals allow; the search could add or remove atoms at those, as if from a reservoir, and the interface energy includes what that gained; had the two crystals been their only source, with pure elements left over, the same cells would give about 2.3 J/m², or less if those elements reacted in turn"]}, "run_times": ["structure search with the learned potential PET-MAD, 6 runs (133 to 204 atoms): 552 to 954 s each on 16 vCPUs (AMD EPYC).", "r²SCAN relaxation in our DFT code, 4 runs (133 to 193 atoms): 293 to 496 s each on 16 vCPUs (AMD EPYC, Intel Xeon).", "r²SCAN single point in our DFT code (178 atoms): 1,200 s on 16 vCPUs (AMD EPYC).", "r²SCAN single point in our DFT code, 3 runs (133 to 193 atoms): 165 to 204 s each on 16 vCPUs (AMD EPYC)."]}